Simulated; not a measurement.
{"formula": "Ag4Au5Bi", "space_group": "P4/mmm", "property": "relaxed structure and formation energy", "method": {"name": "r²SCAN", "program": "our DFT code", "known_error": "On alloys and other crystals with few anions or none in our tests, it missed measured formation enthalpies by 0.05 eV per atom and volumes by 1.5% on average. Its competing phases and elements may have used any of our builds. Put on one zero, their energies agreed within 0.13 meV per atom in nine of ten, but about one magnetic run in fifty ended in another state."}, "notes": ["A learned potential took the relaxation's first steps, and DFT finished it. No distortion of lower symmetry was looked for, except any that an order of spins or orbitals brings, so the crystal may be unstable against one.", "The values with spin–orbit coupling rest on a further run, with no atom moved. All the others leave it out. In our tests on six compounds, our DFT code and VASP differed by 0.01 eV per atom on average in the coupling's effect on the formation energy.", "The hull is built from a list of measured and predicted phases of these elements, in the same method. Most of those were relaxed by a learned potential and then loosely by DFT, which in a few left the potential's cell as it was.", "In our tests the cohesive energies of 22 transition metals missed by 0.4 eV per atom on average, and a compound carries its elements' errors in proportion.", "Without spin–orbit coupling, which lowers free atoms of Tl, Pb, Bi and Po, the cohesive energy is too high.", "The states at the Fermi level are averaged over about 0.1 eV.", "A label such as Ag1 counts that element's sites, in the structure's order.", "The formation energy is relative to fcc Ag, fcc Au and rhombohedral Bi.", "Our list of phases has no other structure of this formula, so none was compared."], "caution": "Some of these results are doubtful; see the notes after them.", "structure": {"cell": {"a": 3.478, "c": 15.533}, "sites": [["Ag", "2g", 0, 0, 0.0939], ["Ag", "2g", 0, 0, 0.2822], ["Au", "1c", 0.5, 0.5, 0], ["Au", "2h", 0.5, 0.5, 0.1868], ["Au", "2h", 0.5, 0.5, 0.3747], ["Bi", "1b", 0, 0, 0.5]], "relaxed_in": "r²SCAN", "before_relaxation": {"source": "a calculated one from the Alexandria database", "space_group": "P4/mmm", "cell": {"a": 3.53, "c": 15.495}, "sites": [["Ag", "2g", 0, 0, 0.0946], ["Ag", "2g", 0, 0, 0.2843], ["Au", "1c", 0.5, 0.5, 0], ["Au", "2h", 0.5, 0.5, 0.1883], ["Au", "2h", 0.5, 0.5, 0.378], ["Bi", "1b", 0, 0, 0.5]]}}, "values": {"formation_energy_eV_per_atom": -0.005, "energy_above_hull_meV_per_atom": 62, "cohesive_energy_eV_per_atom": 3.09, "band_gap_eV": 0.0, "states_at_fermi_level_per_eV_per_atom": 0.28, "unenhanced_sommerfeld_coefficient_mJ_per_K2_per_mol_of_atoms": 0.66, "density_g_per_cm3": 14.36, "volume_Å3_per_atom": 18.79, "magnetic_order": "none", "formation_energy_with_spin_orbit_eV_per_atom": 0.014, "band_gap_with_spin_orbit_eV": 0.0, "states_at_fermi_level_with_spin_orbit_per_eV_per_atom": 0.28, "dimensions_of_bonding": 3, "is_polar": false, "nearest_neighbours_Å": {"Ag–Au": 2.85, "Au–Bi": 3.14}, "neighbours": {"Ag1": "8 Au (4 at 2.85 and 4 at 2.86 Å) and 2 Ag at 2.92 and 2.93 Å", "Ag2": "8 Au (4 at 2.85 and 4 at 2.87 Å), 1 Ag at 2.93 Å and 1 Bi at 3.38 Å", "Au1": "8 Ag at 2.86 Å and 2 Au at 2.90 Å", "Au2": "8 Ag (4 at 2.85 and 4 at 2.87 Å) and 2 Au at 2.90 and 2.92 Å", "Au3": "4 Ag at 2.85 Å, 5 Au (1 at 2.92 and 4 at 3.48 Å) and 4 Bi at 3.14 Å", "Bi": "8 Au at 3.14 Å, 2 Ag at 3.38 Å and 4 Bi at 3.48 Å"}, "lowest_mixture_of_other_formulas": [{"formula": "Ag2Au3", "space_group": "P4/m", "share_of_atoms": 0.5, "formation_energy_eV_per_atom": -0.071, "structure_is_from": "OQMD"}, {"formula": "AgAu", "space_group": "P4/mmm", "share_of_atoms": 0.4, "formation_energy_eV_per_atom": -0.079, "structure_is_by_analogy": true}, {"formula": "Bi", "share_of_atoms": 0.1}], "energy_above_that_mixture_meV_per_atom": 62}, "notes_on_the_results": {"notes": ["In a separate calculation of its elastic constants at 0 K, a strain lowered the structure's energy, so it came out mechanically unstable. These values are for it undistorted.", "No lower state came from starting with parallel spins."]}, "run_times": {"relaxation_and_ground_state": ["The learned potential PET-MAD, first guess at the structure, which DFT may not use (10 atoms): 14 s on 4 vCPUs (AMD EPYC).", "Our DFT code, r²SCAN single point, 5 runs (10 atoms): from 11 s (196 k-points, light settings) to 25 s (484 k-points) on 4 vCPUs (Intel Xeon), summing to 89 s.", "Our DFT code, r²SCAN relaxation, 2 runs (10 atoms): 13 s (484 k-points, 4 steps) and 17 s (256 k-points, 5 steps) on 16 vCPUs (Intel Xeon).", "Our DFT code, r²SCAN single point with band energies (10 atoms, 256 k-points, bands at 141 k-points): 12 s on 16 vCPUs (Intel Xeon).", "Our DFT code, r²SCAN single point with density of states (10 atoms, 98 k-points, 784-point k-mesh for the density of states): 30 s on 4 vCPUs (Intel Xeon).", "Our DFT code, r²SCAN+SOC single point with density of states (10 atoms, 98 k-points, 784-point k-mesh for the density of states): 24 s on 16 vCPUs (Intel Xeon).", "Together these used 26 vCPU-minutes."]}}